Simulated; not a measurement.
{"reaction": "[Pt(NH₂OH)(H₂O)₃]²⁺ + NH₂OH ⇌ [Pt(NH₂OH)₂(H₂O)₂]²⁺ + H₂O", "what": "Binding of NH₂OH, to give Pt(II) with 2 × hydroxylamine, at a net charge of +2", "ligand": {"name": "hydroxylamine", "as_a_neutral_molecule": "NH₂OH", "SMILES_without_its_movable_protons,_and_with_its_donors_numbered": "[NH2:1][O-:2]"}, "about": "An equilibrium in water at 25 °C and infinite dilution, of the sort that decides what wet etches, cleans and polishes dissolve and keep in solution. A complex here has one central atom, and is given in its lowest form found, with whatever number of bound waters that has. Ions and ligands are crossed to fill series, so many of these species would really precipitate, polymerise or react further, or form too slowly to be seen, and none of that is considered.", "series": ["Binding of NH₂OH, to give M(II) with 2 × hydroxylamine, at a net charge of +2", "Binding of L, with a charge of 0, to give Pt(II) with 2 × L, at a net charge of +2", "Binding of NH₂OH, to give Pt(II) with n × hydroxylamine, at a net charge of +2"], "method": {"solvent": "There are two models of the water, both inside a continuum. The fuller one gives each solute 12 explicit outer waters, beyond any that are bound to its centre. The other has no outer waters. The continuum has no hydrogen bonds, and hydrates small or highly charged ions too weakly, so without outer waters a reaction that neutralises charge is often too favourable by many powers of ten.", "structures": "The learned potential OrbMol-v2, with a cheap continuum and corrections from DFT, searched the number of bound waters, the donors, the protons' places, the shape and the conformation. The lowest forms were then relaxed in B3LYP-D4 by PySCF, in C-PCM water with SMD's radii, with def2-SVP on H to F, def2-TZVP on heavier atoms (less the main groups' f functions), and diffuse functions on N, chalcogens and halogens. They were ranked by their free energy in ωB97M-V, the main method, less 8 kJ/mol for each bound water, which is our estimate of its gain from outer waters. The lowest was given outer waters, as were any close second and any likely form with one or two more bound waters, which may last only among outer ones. The lowest of those was then taken, by that method and the potential's vibrations, or by DFT's own where those were in doubt. It's used in every method. The model with no outer waters uses the form from which that cluster was begun, which needn't be its own lowest. Except under its clusters, a species is described below as it is with no outer waters.", "outer_waters": "The learned potential searched about 250 arrangements of the outer waters on that form, and B3LYP-D4 relaxed the whole of the likeliest cluster in which the solute keeps its protons and ligands. Its vibrations are from one-sided differences of DFT's forces, less the potential's estimate of their anharmonic error. A solute X has the chemical potential of X(H₂O)₁₂, less that of (H₂O)₁₂ at a twelfth of the liquid's concentration. One minimum so stands for the liquid's many arrangements. Bound waters may come off as it relaxes, which leaves more than 12 outer ones, and those further ones are subtracted at water's own chemical potential. The solute's conformation isn't searched again among the waters, so it may keep an inner hydrogen bond that they would really open. A free ligand, or an ion with only water's ligands, usually has the mean of two or three independent searches. Any CCSD(T) value with outer waters is ωB97M-V's, plus what CCSD(T) changes in the reaction without them, in which each proton is for this counted as H₃O⁺ less H₂O. There is none if a species has another form among the waters.", "free_energies": "All methods share the terms for nuclear motion: a rigid rotor with B3LYP-D4's unscaled harmonic vibrations, from differences of its forces, with Grimme's free-rotor entropy for modes under about 100 cm⁻¹. Small imaginary wavenumbers, which waters' nearly free turns often give, count as real. The terms include the spin's multiplicity and the symmetry number, which for a complex and its clusters is that of its donors on the nearest ideal polyhedron, halved if it's chiral and its ligand isn't. A linear complex has the whole molecule's, if that is larger. Other forms, conformers and orbital degeneracy aren't counted. Solutes are at 1 mol/L, and water is the pure liquid.", "energies": "Final energies are single points by PySCF, in the def2-TZVPD basis with density fitting, in SMD's continuum of water at 25 °C, with SMD18's radii for Br and I and at least 2 Å for each metal. Elements past Kr have def2's scalar-relativistic core potentials, and there is no other relativity, no spin–orbit coupling and no counterpoise correction. The second continuum is C-PCM, with 1.2 times the van der Waals radii (1.32 Å for H, and at least 2.4 Å for metals) and no surface tensions. The values in a vacuum are on the same structures. There most ions with two or more negative charges don't bind their last electrons, which only the basis holds in. CCSD(T) is a composite estimate of its basis limit in a vacuum, with ωB97M-V's solvation energy added: Hartree–Fock in quadruple zeta, MP2's correlation extrapolated from triple and quadruple zeta (both by PySCF), and Psi4's DLPNO-CCSD(T) less its local MP2 in triple zeta, with its normal cut-offs, but for a tight one on pairs and looser ones on triples. The bases are jun-cc-pV(n+d)Z for H, B to F and Al to Cl, cc-pwCVnZ for the d block, and aug-cc-pwCVnZ less its highest diffuse shell for the heavier p block, with core potentials from Cu on. The d block's outer cores and the heavier p block's d shells are correlated, and other cores are frozen. On 14 small reactions of ours, the local approximation was 0.014 eV (0.6% of their mean size) from canonical CCSD(T) on average, and at most 0.04 eV (3%), and bound every complex a little too weakly.", "water": "With outer waters, a water molecule's chemical potential is the step from (H₂O)₁₂ to (H₂O)₁₃, by the means of about 16 searches of each. Without them, it's that of one molecule in the continuum, at 55.34 mol/L.", "properties": "Charges, spins and Wiberg's bond orders are of ωB97M-V's orbitals in SMD, in intrinsic atomic orbitals that are built on the free atoms' Hartree–Fock orbitals. The frontier levels are that calculation's too, where the lowest empty one is often a diffuse state, and the dipole is about the centre of mass.", "tests": "Of 464 species that were searched again with twice the starts, 13 came out over 14 kJ/mol lower with outer waters, which is 2.5 powers of ten in a constant, and 13 as much higher. The largest fall was 25 kJ/mol. Of 925 searches of outer waters on ions that had several, 1 ended over 25 kJ/mol above their middle one, or the lower of two. Such a stray is left out, but wouldn't be noticed in a complex with a ligand, which nearly always has only one. In 189 reactions with no outer waters, ωB97M-V/def2-QZVPPD was 2.9 kJ/mol from the main method on average (4.2% of their free energies' mean size). In 189 reactions with no outer waters, ωB97M-V by Psi4 was 0.9 kJ/mol from the main method on average (1.3% of their free energies' mean size).", "runs": "The runs below include those on rival forms, whose warnings needn't apply to the forms that are used."}, "results": [{"model": "with 12 outer waters", "equation": "[Pt(NH₂OH)(H₂O)₃]²⁺ + NH₂OH ⇌ [Pt(NH₂OH)₂(H₂O)₂]²⁺ + H₂O", "known_error": "Against 553 binding constants that were measured, or follow from measured constants, ωB97M-V's values with 12 outer waters were 2.5 powers of ten off on average (50% of their mean size), with a mean error of +1.8. The other methods' average misses were: PBE0-D3(BJ) 3.3, r²SCAN-D4 2.9, CCSD(T) 2.5 (on 131). Between like-charged cases that differ only in the ion or the ligand, the 2741 changes were off by 67% of their measured mean size, and 92% of the 1754 of a power of ten or more had the right sign. Within one oxidation state, the 2708 changes were off by 67% of their measured mean size, and 92% of the 1736 of a power of ten or more had the right sign. The check of ωB97M-V, whose marks were 2 powers of ten, 50% and 85%, was missed. For the 270 with a ligand that we class, like this one, as binding by one donor, the mean error was +0.3, with a standard deviation of 1.9. For the 78 with this case's charges, the mean error was +2.4, with a standard deviation of 1.8. Too few have this ion or this ligand to give an error for those.", "scatter": "Independent searches of one solute's outer waters scatter by about 6 kJ/mol, which here is a standard deviation of about 1.5 in the value.", "log₁₀ K of binding": {"ωB97M-V": 9.0, "PBE0-D3(BJ)": 9.9, "r²SCAN-D4": 9.6, "CCSD(T)": 10.3}, "agreement": "The 4 methods agree in sign, and span 1.3, or 14% of ωB97M-V's value. They share the structures and the model of the water, whose errors aren't in that spread."}, {"model": "with no outer waters", "equation": "[Pt(NH₂OH)(H₂O)₃]²⁺ + NH₂OH ⇌ [Pt(NH₂OH)₂(H₂O)₂]²⁺ + H₂O", "known_error": "Against 553 binding constants that were measured, or follow from measured constants, ωB97M-V's values with no outer waters were 9.3 powers of ten off on average (185% of their mean size), with a mean error of +9.3. The other methods' average misses were: PBE0-D3(BJ) 10.0, r²SCAN-D4 10.1, LC-ωPBE-D3(BJ) 10.4, CCSD(T) 9.1 (on 188). Between like-charged cases that differ only in the ion or the ligand, the 2741 changes were off by 121% of their measured mean size, and 93% of the 1754 of a power of ten or more had the right sign. Within one oxidation state, the 2708 changes were off by 120% of their measured mean size, and 93% of the 1736 of a power of ten or more had the right sign. The check of ωB97M-V, whose marks were 2 powers of ten, 50% and 85%, was missed. For the 270 with a ligand that we class, like this one, as binding by one donor, the mean error was +6.9, with a standard deviation of 5.1. For the 78 with this case's charges, the mean error was +4.3, with a standard deviation of 3.5. Too few have this ion or this ligand to give an error for those.", "log₁₀ K of binding": {"ωB97M-V": 12.0, "PBE0-D3(BJ)": 13.4, "r²SCAN-D4": 13.4, "LC-ωPBE-D3(BJ)": 12.8, "CCSD(T)": 13.3}, "agreement": "The 5 methods agree in sign, and span 1.4, or 12% of ωB97M-V's value. They share the structures and the model of the water, whose errors aren't in that spread.", "in_another_continuum": {"ωB97M-V in C-PCM": 13.0}}], "free_energy's_parts_kJ_per_mol": {"ωB97M-V energy in a vacuum": -117.7, "ωB97M-V SMD solvation": 31.1, "B3LYP-D4 nuclear motion, with spin and symmetry": 17.9, "total with no outer waters": -68.6, "ωB97M-V change to the model with outer waters": 17.1, "total with 12 outer waters": -51.5}, "species": [{"species": "[Pt(NH₂OH)(H₂O)₃]²⁺", "spin": "singlet", "spins_tried": ["singlet"], "coordination_number": 4, "shape": "square planar", "opposite_each_other": ["H₂O and H₂O", "H₂O and amine N of NH₂OH"], "bonds_to_the_centre": [{"donor": "amine N of NH₂OH", "B3LYP-D4_lengths_Å": [2.014], "ωB97M-V_bond_orders": [0.53]}, {"donor": "H₂O", "B3LYP-D4_lengths_Å": [2.045, 2.048, 2.084], "ωB97M-V_bond_orders": [0.37, 0.37, 0.3]}], "ωB97M-V_charges_e": {"Pt": 0.91, "NH₂OH": 0.38, "H₂O, on average": 0.24}, "the_ligands'_movable_protons_are_on": {"O on N": 1}, "most_positive_proton": {"on": "O", "ωB97M-V_charge_e": 0.46, "B3LYP-D4_bond_length_Å": 0.976}, "ωB97M-V_levels_eV": {"highest filled": -10.201, "lowest empty": 0.258}, "ωB97M-V_dipole_D": 4.87, "ωB97M-V_SMD_solvation_energy_kJ_per_mol": -955.7, "CCSD_T1_diagnostic": 0.0144, "B3LYP-D4_zero_point_energy_kJ_per_mol": 319.7, "symmetry_number": 2, "searched": {"relaxations by the learned potential": 528, "constitutions ranked by DFT": 24, "forms that DFT began to relax": 5}, "its_clusters_with_outer_waters": [{"hydrogen_bonds_given_to_the_outer_waters": 8, "hydrogen_bonds_taken_from_them": 3, "ωB97M-V_charge_on_them_e": 0.66, "B3LYP-D4_bonds_to_the_centre_Å": {"amine N of NH₂OH": [2.018], "H₂O": [2.034, 2.056, 2.083]}, "ωB97M-V_chemical_potential_less_that_with_no_outer_waters_kJ_per_mol": -58.5}]}, {"species": "NH₂OH", "spin": "singlet", "the_ligands'_movable_protons_are_on": {"O on N": 1}, "most_positive_proton": {"on": "O", "ωB97M-V_charge_e": 0.421, "B3LYP-D4_bond_length_Å": 0.969}, "ωB97M-V_most_negative_donor's_charge_e": -0.55, "ωB97M-V_levels_eV": {"highest filled": -10.035, "lowest empty": 1.509}, "ωB97M-V_dipole_D": 0.78, "ωB97M-V_SMD_solvation_energy_kJ_per_mol": -21.9, "CCSD_T1_diagnostic": 0.0104, "B3LYP-D4_zero_point_energy_kJ_per_mol": 104.1, "symmetry_number": 1, "searched": {"relaxations by the learned potential": 132, "constitutions ranked by DFT": 2, "forms that DFT began to relax": 3}, "its_clusters_with_outer_waters": [{"hydrogen_bonds_given_to_the_outer_waters": 2, "hydrogen_bonds_taken_from_them": 2, "ωB97M-V_charge_on_them_e": -0.06, "ωB97M-V_chemical_potential_less_that_with_no_outer_waters_kJ_per_mol": 6.5}, {"hydrogen_bonds_given_to_the_outer_waters": 2, "hydrogen_bonds_taken_from_them": 2, "ωB97M-V_charge_on_them_e": -0.05, "ωB97M-V_chemical_potential_less_that_with_no_outer_waters_kJ_per_mol": 9.8}, {"hydrogen_bonds_given_to_the_outer_waters": 1, "hydrogen_bonds_taken_from_them": 2, "ωB97M-V_charge_on_them_e": -0.06, "ωB97M-V_chemical_potential_less_that_with_no_outer_waters_kJ_per_mol": 15.2}]}, {"species": "[Pt(NH₂OH)₂(H₂O)₂]²⁺", "spin": "singlet", "spins_tried": ["singlet"], "coordination_number": 4, "shape": "square planar", "opposite_each_other": ["H₂O and amine N of NH₂OH", "H₂O and amine N of NH₂OH"], "bonds_to_the_centre": [{"donor": "amine N of NH₂OH", "B3LYP-D4_lengths_Å": [2.021, 2.022], "ωB97M-V_bond_orders": [0.52, 0.5]}, {"donor": "H₂O", "B3LYP-D4_lengths_Å": [2.085, 2.089], "ωB97M-V_bond_orders": [0.31, 0.3]}], "ωB97M-V_charges_e": {"Pt": 0.85, "NH₂OH, on average": 0.36, "H₂O, on average": 0.21}, "the_ligands'_movable_protons_are_on": {"O on N": 2}, "most_positive_proton": {"on": "O", "ωB97M-V_charge_e": 0.455, "B3LYP-D4_bond_length_Å": 0.975}, "ωB97M-V_levels_eV": {"highest filled": -10.128, "lowest empty": 0.492}, "ωB97M-V_dipole_D": 5.62, "ωB97M-V_SMD_solvation_energy_kJ_per_mol": -915.7, "CCSD_T1_diagnostic": 0.0142, "B3LYP-D4_zero_point_energy_kJ_per_mol": 366.9, "symmetry_number": 2, "searched": {"relaxations by the learned potential": 220, "constitutions ranked by DFT": 16, "forms that DFT began to relax": 8}, "B3LYP-D4_harmonic_wavenumbers_cm⁻¹": "38 49 116 132 145 166 170 180 202 254 308 310 368 438 446 555 579 606 660 745 785 804 824 1012 1022 1237 1277 1326 1330 1430 1472 1576 1583 1583 1589 3391 3409 3462 3476 3670 3690 3699 3704 3753 3767", "B3LYP-D4_atoms_Å": "Pt 0.000 0.000 0.000; N -1.590 -0.623 1.081; O -1.431 -1.865 1.734; H -2.391 -0.769 0.451; H -1.886 0.081 1.774; N -0.513 1.939 0.253; O -1.880 2.112 0.553; H 0.047 2.343 1.019; H -0.295 2.463 -0.607; O 0.571 -1.976 -0.344; O 1.626 0.668 -1.129; H -0.758 -1.720 2.426; H -1.995 3.040 0.834; H 0.151 -2.591 0.289; H 1.532 -2.113 -0.258; H 2.474 0.589 -0.655; H 1.738 0.179 -1.965", "its_clusters_with_outer_waters": [{"hydrogen_bonds_given_to_the_outer_waters": 8, "hydrogen_bonds_taken_from_them": 3, "ωB97M-V_charge_on_them_e": 0.58, "B3LYP-D4_bonds_to_the_centre_Å": {"amine N of NH₂OH": [2.028, 2.03], "H₂O": [2.077, 2.091]}, "ωB97M-V_chemical_potential_less_that_with_no_outer_waters_kJ_per_mol": -39.9}], "the_first_cluster's_B3LYP-D4_atoms_Å": "Pt 0.000 0.000 0.000; N -1.451 -0.187 1.408; O -1.319 -1.230 2.357; H -2.364 -0.349 0.965; H -1.520 0.709 1.914; N 0.302 1.915 0.594; O -0.795 2.508 1.256; H 1.112 1.873 1.243; H 0.548 2.501 -0.226; O -0.172 -1.995 -0.602; O 1.508 0.300 -1.397; H -0.336 -1.320 2.547; H -0.412 3.241 1.840; H -0.965 -2.477 -0.214; H 0.626 -2.464 -0.207; H 2.388 0.419 -0.931; H 1.678 -0.434 -2.070; O 3.159 -0.547 -5.448; H 4.127 -0.580 -5.506; H 2.941 0.392 -5.566; O -2.186 -3.233 0.574; H -2.010 -2.799 1.434; H -2.006 -4.175 0.718; O -0.140 -2.906 -3.263; H -0.265 -2.632 -2.329; H -0.112 -3.875 -3.240; O 2.559 0.962 2.248; H 3.100 0.751 1.457; H 2.119 0.118 2.494; O 1.293 -1.495 2.769; H 1.604 -2.089 2.040; H 1.526 -1.943 3.597; O 2.215 -1.562 -3.087; H 1.437 -2.136 -3.293; H 2.550 -1.200 -3.944; O 1.114 3.047 -2.021; H 0.372 3.256 -2.608; H 1.265 2.088 -2.138; O 0.240 4.355 2.788; H 0.451 5.163 2.295; H 1.113 4.011 3.119; O 3.906 -2.194 -1.061; H 4.663 -2.749 -1.305; H 3.377 -2.057 -1.888; O 3.848 0.366 -0.151; H 4.543 0.935 -0.514; H 4.075 -0.558 -0.420; O 1.944 -3.035 0.588; H 2.737 -2.806 0.034; H 1.965 -3.998 0.704; O 2.591 3.305 3.613; H 2.635 3.123 4.564; H 2.621 2.419 3.173"}], "run_times": ["a search by a learned potential (OrbMol-v2, with a cheap continuum), with single points by B3LYP-D4 in C-PCM water in PySCF, 3 runs (3 to 18 atoms): 18 to 156 s each on 8 vCPUs (AMD EPYC).", "relaxation of the likeliest forms by B3LYP-D4 in C-PCM water, in PySCF, 2 runs (15 to 17 atoms): 283 to 291 s each on 8 vCPUs (AMD EPYC).", "a search by a learned potential (OrbMol-v2, with a cheap continuum), with single points and forces by B3LYP-D4 in C-PCM water in PySCF, 2 runs (18 atoms): 210 to 212 s each on 8 vCPUs (AMD EPYC).", "relaxation of the likeliest forms by B3LYP-D4 in C-PCM water, in PySCF, 2 runs (3 to 5 atoms): 17 to 33 s each on 4 vCPUs (AMD EPYC).", "vibrations by B3LYP-D4 in C-PCM water, in PySCF, 2 runs (3 to 5 atoms): 5 to 11 s each on 4 vCPUs (AMD EPYC).", "def2-TZVPD single points in PySCF, in four functionals in SMD water, and in ωB97M-V also in C-PCM and a vacuum, 10 runs (3 to 17 atoms): 11 to 319 s each on 4 vCPUs (AMD EPYC).", "vibrations by B3LYP-D4 in C-PCM water, in PySCF, 2 runs (15 to 17 atoms): 242 to 291 s each on 16 vCPUs (AMD EPYC).", "a search of outer waters by a learned potential (OrbMol-v2, with a cheap continuum), 5 runs (41 to 53 atoms): 557 to 1,035 s each on 32 vCPUs (AMD EPYC).", "relaxation with outer waters by B3LYP-D4 in C-PCM water, in PySCF, 5 runs (41 to 53 atoms): 406 to 1,226 s each on 16 vCPUs (AMD EPYC).", "vibrations with outer waters by B3LYP-D4 in C-PCM water, in PySCF, 7 runs (41 to 53 atoms): 809 to 1,977 s each on 32 vCPUs (AMD EPYC, Intel Xeon).", "def2-TZVPD single points in PySCF, in three functionals in SMD water, 2 runs (51 to 53 atoms): 900 to 1,328 s each on 16 vCPUs (AMD EPYC).", "def2-TZVPD single points in PySCF, in three functionals in SMD water, 3 runs (41 atoms): 702 to 901 s each on 8 vCPUs (AMD EPYC, Intel Xeon).", "a search by a learned potential (OrbMol-v2, with a cheap continuum), with single points and forces by B3LYP-D4 in C-PCM water in PySCF (20 atoms): 170 s on 16 vCPUs (AMD EPYC)."]}